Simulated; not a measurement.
{"formula": "Cu6MgO8", "space_group": "Fm-3m", "property": "phonon-limited electrical resistivity", "method": {"name": "An attempt at harmonic phonons and their coupling to the electrons by linear response in r²SCAN, without spin–orbit coupling, and then at the Boltzmann equation, whose result our own script scales to the converged plasma energy", "program": "dft", "known_error": "In our tests it gave 0.35 to 1.6 times the measured resistivities of 37 compounds, and typically 0.85 times."}, "notes": ["The remaining notes are on the crystal's structure and ground state.", "Without a U, r²SCAN can turn an insulating oxide or halide with moments into a metal.", "r²SCAN can give a metal moments that are too large, or that the real one lacks, and can choose the wrong order."], "caution": "Some of these results are doubtful; see the notes after them.", "values": {"resistivity_300K_microohm_cm": null}, "structure": {"cell": {"a": 9}, "sites": [["Cu", "24d", 0, 0.25, 0.25], ["Mg", "4a", 0, 0, 0], ["O", "32f", 0.1411, 0.1411, 0.1411]], "relaxed_in": "r²SCAN", "starting_structure": "a calculated one, made by putting other elements into a structure from the Materials Project or the Crystallography Open Database and relaxing it with the learned potential PET-OMat"}, "ground_state": {"method": "r²SCAN", "program": "dft", "energy_above_hull_meV_per_atom": 16, "magnetic_order": "ferrimagnetic", "kind_of_order_is_decided_in_this_method": false}, "notes_on_the_results": {"notes": ["No value is given. The ground state has moments, which a run in PBEsol didn't keep, and this calculation is of the crystal without them.", "The run for the linear response has 2.5 times as many states at the Fermi level as the ground state's, so its coupling could be that of another state. Relaxed again, its volume is 0.3% smaller. The run's numbers follow all the same. They may be far off.", "The DFT code relaxed the crystal again in r²SCAN, where its volume is 0.3% smaller. Linear response gave its harmonic phonons and their coupling to the electrons, on a mesh that stands for a supercell 13 Å wide. The electrons' smearing of 0.4 eV, with which the phonons were calculated, can hide a weak charge-density wave. For the sums over the Fermi surface, the phonons and their coupling were interpolated onto a much denser mesh.", "By the Boltzmann equation, phonons give a perfect crystal 54.2 μΩ cm at 300 K.", "Carriers, in r²SCAN: a plasma energy of 2.29 eV, 0.42 states per eV per atom at the Fermi level, and a root mean square speed of 0.24 × 10⁶ m/s.", "Scattering: λ = 0.28, and λ_tr = 0.30 with each collision counted by how much it turns the current. Half of λ_tr comes from phonons under 36.8 meV. The lifetime, by Drude's formula, is 17.2 fs.", "In μΩ cm, the resistivity is 1207 λ_tr over the square of the plasma energy in eV, times 0.80 for how fully 300 K excites the phonons, and times 0.98 for the rest: the current favours the states that scatter least, and the bands change within kT of the Fermi level. With only the temperature and the phonons' excitation changed, as in Ziman's formula, it rises by 0.466% per K at 300 K, and falls to 4.55 μΩ cm at 77 K, where that formula errs high. Half of the resistivity at 77 K comes from phonons under 15.2 meV.", "The mean free path, weighted by the current, is 4.57 nm. A square wire 8 nm wide along an edge of the cubic cell would have 82.7 μΩ cm, if its walls scatter every electron diffusely. Wires in other directions may differ: in our two tests on cubic metals, they gave up to 7% more in NiAl, and about twice as much in ReO₃.", "By Drude's formula, the resistivity is scaled from the plasma energy on the Fermi surface's mesh to the converged one. The mean free path isn't scaled, and its change with the mesh isn't given. With an eighth of the points on the mesh for the Fermi surface, the resistivity comes out 2% lower, and the wire's differs by 1%. The full mesh's density of states is within 3% of the converged one. The phonons' own mesh wasn't refined.", "The remaining notes are on the crystal's structure and ground state.", "The magnetic order is undecided, since the lowest states are too close to rank with confidence.", "In its magnetic order, a distortion strains the crystal by up to 0.7% and shifts atoms by up to 0.03 Å, which is averaged out in the structure that is given."]}, "run_times": {"this_property": ["r²SCAN single point, 2 runs (15 atoms): 6 s (4×4×4 k-mesh) and 8 s (8×8×8 k-mesh) on 4 vCPUs (AMD EPYC).", "r²SCAN relaxation (15 atoms, 6×6×6 k-mesh, 5 steps): 13 s on 4 vCPUs (AMD EPYC).", "r²SCAN DFPT electron–phonon coupling with its ground state, Boltzmann resistivity and Eliashberg equations (15 atoms, 6×6×6 k-mesh, 2×2×2 q-mesh, 14×14×14 fine k- and q-mesh): 11 min on 60 vCPUs (Intel Xeon).", "Together these used 11 vCPU-hours."]}}